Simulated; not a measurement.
{"formula": "FeBrCl", "space_group": "Cmc2_1", "property": "relaxed structure and formation energy", "method": {"name": "r²SCAN+U+rVV10 (U = 2.5 eV on Fe)", "program": "dft", "known_error": "On oxides and halides with a U in our tests, it missed measured formation enthalpies by 0.03 eV per atom and volumes by 2% on average. Its competing phases and elements may have used any of our builds. Put on one zero, their energies agreed within 0.13 meV per atom in nine of ten, but about one magnetic run in fifty ended in another state."}, "notes": ["A learned potential took the relaxation's first steps, and DFT finished it. No distortion of lower symmetry was looked for, except any that an order of spins or orbitals brings, so the crystal may be unstable against one.", "The hull is built from a list of measured and predicted phases of these elements, in the same method. Most of those were relaxed by a learned potential and then loosely by DFT, which in a few left the potential's cell as it was.", "The energies of the metals with a U, and of O₂, F₂ and Cl₂, each have a shift that is fitted to measured formation enthalpies.", "The formation energy is relative to Fe's fitted energy, solid Br₂ and Cl₂'s fitted energy.", "Our list of phases has no other structure of this formula, so none was compared.", "In our tests on five chlorides and bromides, the gap in r²SCAN with a U was up to 1.5 eV too narrow.", "r²SCAN+U+rVV10 can choose the wrong magnetic order, or give one to a crystal that really has none.", "With a U, an order of the d orbitals can distort a crystal far more than it really does."], "caution": "Some of these results are doubtful; see the notes after them.", "structure": {"cell": {"a": 3.64, "b": 6.449, "c": 12.042}, "sites": [["Fe", "4a", 0, 0.1639, 0], ["Br", "4a", 0, 0.1695, 0.3726], ["Cl", "4a", 0, 0.4993, 0.111]], "relaxed_in": "r²SCAN+U+rVV10 (U = 2.5 eV on Fe)", "before_relaxation": {"source": "a calculated one, made by putting other elements into a structure from the Materials Project or the Crystallography Open Database and relaxing it with the learned potential PET-OMat", "space_group": "P6_3mc", "cell": {"a": 3.649, "c": 13.589}, "sites": [["Fe", "2b", "1/3", "2/3", 0], ["Br", "2b", "1/3", "2/3", 0.3865], ["Cl", "2a", 0, 0, 0.098]]}}, "values": {"formation_energy_eV_per_atom": -1.018, "energy_above_hull_meV_per_atom": 10, "band_gap_eV": 2.6, "gap_is_direct": false, "least_direct_gap_eV": 2.68, "density_g_per_cm3": 4.02, "volume_Å3_per_atom": 23.56, "magnetic_order": "antiferromagnetic", "kind_of_order_is_decided_in_this_method": true, "net_moment_μB_per_formula_unit": 0.0, "dimensions_of_bonding": 2, "is_polar": true, "nearest_neighbours_Å": {"Fe–Cl": 2.5, "Fe–Br": 2.61}, "neighbours": {"Fe": "3 Cl (2 at 2.50 and 1 at 2.54 Å) and 3 Br (2 at 2.61 and 1 at 2.64 Å) [FeCl₃Br₃ octahedron, angles 88 to 95°]", "Br": "3 Fe (2 at 2.61 and 1 at 2.64 Å)", "Cl": "3 Fe (2 at 2.50 and 1 at 2.54 Å)"}, "shortest_distances_of_other_pairs_Å": {"Fe–Fe": 3.64}, "lowest_mixture_of_other_formulas": [{"formula": "FeBr2", "space_group": "P-3m1", "share_of_atoms": 0.5, "formation_energy_eV_per_atom": -0.838, "structure_is_from": "the Materials Project"}, {"formula": "FeCl2", "space_group": "C2/m", "share_of_atoms": 0.5, "formation_energy_eV_per_atom": -1.217, "structure_is_from": "the Materials Project"}], "energy_above_that_mixture_meV_per_atom": 10}, "notes_on_the_results": {"notes": ["The crystal's relaxation began in space group P6_3mc with 6 atoms in the primitive cell, and didn't keep that symmetry.", "Through its 3 Br and 3 Cl, Fe shares edges with 6 Fe.", "The strongest bonds, judged by their lengths, form layers, and the shortest contact between those is Br–Cl at 3.80 Å.", "Occupations of the d shells' natural orbitals, out of 1 for each spin, with U = 2.5 eV on Fe: Fe, majority 1.00 × 5 and minority 0.99, 0.14, 0.11, 0.03, 0.02.", "The electrons with a U may settle in several states, and this is the lowest that a search found in this cell. The orbitals with a U have less symmetry than the starting structure, and the atoms were free to follow.", "The band gap is indirect, from a point near k = (0.43, 0, 0.07) to the zone-boundary point k = (0, 1, 0). The least direct gap lies at the zone-boundary point k = (0, 1, 0). Here k is in the reciprocal axes of the conventional cell."]}, "run_times": {"relaxation_and_ground_state": ["r²SCAN+U+rVV10 single point (6 atoms, 98 k-points, spin-polarised): 38 s on 4 vCPUs (Intel Xeon).", "r²SCAN+U+rVV10 search for the lowest filling of the orbitals, 3 runs (6 atoms, spin-polarised, light settings): from 17 s to 5.7 min (both of those: 16 k-points) on 4 vCPUs (Intel Xeon), summing to 9.3 min.", "r²SCAN+U+rVV10 single point, 28 runs: from 10 s (6 atoms, 48 k-points, light settings) to 82 s (24 atoms, 18 k-points, spin-polarised, light settings) on 4 vCPUs (Intel Xeon), summing to 14 min.", "r²SCAN+U+rVV10 single point, 3 runs (12 atoms, spin-polarised, light settings): from 8 s (128 k-points) to 23 s (96 k-points) on 16 vCPUs, summing to 42 s.", "r²SCAN+U+rVV10 relaxation, 3 runs (6 atoms, spin-polarised): from 21 s (80 k-points, 2 steps) to 3.9 min (60 k-points, 8 steps) on 4 vCPUs (Intel Xeon), summing to 5.8 min.", "r²SCAN+U+rVV10 relaxation, 2 runs (6 atoms, 300 k-points, spin-polarised): 33 s (2 steps) and 46 s (6 steps) on 16 vCPUs (Intel Xeon).", "r²SCAN+U+rVV10 single point with band energies, 2 runs (6 atoms, 300 k-points, spin-polarised): 8 s (bands at 23 k-points) and 12 s (bands at 145 k-points) on 16 vCPUs (AMD EPYC).", "Together these used 2.6 vCPU-hours."]}}